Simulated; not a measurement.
{"formula": "Y4FeGe8", "space_group": "Pmm2", "property": "relaxed structure and formation energy", "method": {"name": "r²SCAN", "program": "dft", "known_error": "On magnetic metals in our tests, it missed measured formation enthalpies by 0.08 eV per atom and volumes by 2% on average. Its competing phases and elements may have used any of our builds. Put on one zero, their energies agreed within 0.13 meV per atom in nine of ten, but about one magnetic run in fifty ended in another state."}, "notes": ["A learned potential took the relaxation's first steps, and DFT finished it. No distortion of lower symmetry was looked for, except any that an order of spins or orbitals brings, so the crystal may be unstable against one.", "The hull is built from a list of measured and predicted phases of these elements, in the same method. Most of those were relaxed by a learned potential and then loosely by DFT, which in a few left the potential's cell as it was.", "In our tests the cohesive energies of 22 transition metals missed by 0.4 eV per atom on average, and a compound carries its elements' errors in proportion.", "The states at the Fermi level are averaged over about 0.1 eV.", "A label such as Y1 counts that element's sites, in the structure's order.", "The formation energy is relative to hcp Y (ferromagnetic in r²SCAN, unlike the real metal; the moments lower that metal by about 40 meV per Y atom), ferromagnetic bcc Fe and diamond Ge.", "Our list of phases has no other structure of this formula, so none was compared.", "r²SCAN puts the magnetic metals Cr, Fe and Co too low in energy beside many of their compounds, so one that has been made can seem unstable, most of all where that element is among its competing phases. In our tests, the formation energies of CoSb, Co₂P, Zr₂Co, HfCo₂, FeGe, FeSi and Cr₃Si lay about 0.1 to 0.2 eV per atom above measured ones, but those of Pt's alloys with Cr or Fe (CrPt₃, FePt, FePt₃ and Fe₃Pt) lay about as far below.", "r²SCAN can give a metal moments that are too large, or that the real one lacks, and can choose the wrong order."], "values": {"formation_energy_eV_per_atom": -0.609, "energy_above_hull_meV_per_atom": 38, "cohesive_energy_eV_per_atom": 4.62, "band_gap_eV": 0.0, "states_at_fermi_level_per_eV_per_atom": 0.38, "unenhanced_sommerfeld_coefficient_mJ_per_K2_per_mol_of_atoms": 0.9, "density_g_per_cm3": 6.18, "volume_Å3_per_atom": 20.51, "magnetic_order": "antiferromagnetic", "kind_of_order_is_decided_in_this_method": true, "net_moment_μB_per_formula_unit": 0.0, "dimensions_of_bonding": 3, "is_polar": true, "nearest_neighbours_Å": {"Fe–Ge": 2.32, "Ge–Ge": 2.55, "Y–Ge": 2.96}, "neighbours": {"Y1, Y2 and Y3": "10 Ge at 2.96 to 3.27 Å", "Y4": "10 Ge at 3.04 to 3.33 Å and 4 Fe at 3.16 Å", "Fe": "5 Ge (2 at 2.32, 1 at 2.35 and 2 at 2.36 Å) and 4 Y at 3.16 Å", "Ge1 and Ge8": "4 Ge at 2.86 Å and 4 Y at 3.07 to 3.11 Å", "Ge2": "1 Fe at 2.35 Å, 2 Ge at 2.55 Å and 6 Y (4 at 3.04 and 2 at 3.21 Å)", "Ge3, Ge5 and Ge7": "2 Ge at 2.55 to 2.56 Å (102° apart) and 6 Y at 2.99 to 3.33 Å", "Ge4 and Ge6": "2 Fe at 2.32 to 2.36 Å (117 to 122° apart), 4 Ge at 2.86 Å and 4 Y at 2.96 to 3.28 Å"}, "shortest_distances_of_other_pairs_Å": {"Y–Y": 3.94, "Fe–Fe": 3.97}, "lowest_mixture_of_other_formulas": [{"formula": "Y3Ge5", "space_group": "Fdd2", "share_of_atoms": 0.718, "formation_energy_eV_per_atom": -0.774, "structure_is_from": "the Materials Project"}, {"formula": "YFe2Ge2", "space_group": "I4/mmm", "share_of_atoms": 0.192, "formation_energy_eV_per_atom": -0.473, "structure_is_from": "the Materials Project"}, {"formula": "Ge", "share_of_atoms": 0.09}], "energy_above_that_mixture_meV_per_atom": 38}, "structure": {"cell": {"a": 3.967, "b": 4.128, "c": 16.282}, "sites": [["Y", "1a", 0, 0, 0], ["Y", "1b", 0, 0.5, 0.4957], ["Y", "1c", 0.5, 0, 0.2093], ["Y", "1d", 0.5, 0.5, 0.7085], ["Fe", "1a", 0, 0, 0.791], ["Ge", "1a", 0, 0, 0.3562], ["Ge", "1a", 0, 0, 0.6464], ["Ge", "1b", 0, 0.5, 0.1555], ["Ge", "1b", 0, 0.5, 0.8613], ["Ge", "1c", 0.5, 0, 0.548], ["Ge", "1c", 0.5, 0, 0.8649], ["Ge", "1d", 0.5, 0.5, 0.0562], ["Ge", "1d", 0.5, 0.5, 0.349]], "relaxed_in": "r²SCAN", "before_relaxation": {"source": "a calculated one from the Alexandria database", "space_group": "Pmm2", "cell": {"a": 4.019, "b": 4.152, "c": 15.975}, "sites": [["Y", "1a", 0, 0, 0], ["Y", "1b", 0, 0.5, 0.4952], ["Y", "1c", 0.5, 0, 0.2046], ["Y", "1d", 0.5, 0.5, 0.704], ["Fe", "1a", 0, 0, 0.7921], ["Ge", "1a", 0, 0, 0.352], ["Ge", "1a", 0, 0, 0.6462], ["Ge", "1b", 0, 0.5, 0.1558], ["Ge", "1b", 0, 0.5, 0.8603], ["Ge", "1c", 0.5, 0, 0.5413], ["Ge", "1c", 0.5, 0, 0.8624], ["Ge", "1d", 0.5, 0.5, 0.0484], ["Ge", "1d", 0.5, 0.5, 0.3478]]}}, "notes_on_the_results": {"notes": ["The relaxed crystal is itself among the listed phases, one from Alexandria."]}, "run_times": {"relaxation_and_ground_state": ["The learned potential PET-OMat, first guess at the structure, which DFT may not use (13 atoms): 11 s on 4 vCPUs (AMD EPYC).", "r²SCAN single point, 17 runs: from 18 s (13 atoms, 32 k-points, spin-polarised) to 4.2 min (26 atoms, 48 k-points, spin-polarised, light settings) on 4 vCPUs, summing to 26 min.", "r²SCAN relaxation, 2 runs (spin-polarised): 4.0 min (13 atoms, 160 k-points, 8 steps) and 5.2 min (26 atoms, 80 k-points, 6 steps) on 4 vCPUs (Intel Xeon).", "r²SCAN relaxation (26 atoms, 80 k-points, spin-polarised, 7 steps): 27 min on 16 vCPUs (AMD EPYC).", "r²SCAN single point (26 atoms, 180 k-points, spin-polarised): 11 min on 16 vCPUs (Intel Xeon).", "r²SCAN single point (26 atoms, 180 k-points, spin-polarised): 88 s on one H100 GPU.", "r²SCAN single point with band energies (26 atoms, 180 k-points, bands at 112 k-points, spin-polarised): 3.4 min on 16 vCPUs (Intel Xeon 6975P-C).", "Together these used 14 vCPU-hours and 88 s of an H100."]}}